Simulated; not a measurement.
{"formula": "Hf0.481Ti0.519Se2", "space_group": "P-3m1", "property": "random alloy", "of": {"alloy": "Hf1-xTixSe2", "x": 0.519}, "method": {"name": "r²SCAN+rVV10 on a special quasirandom cell of 81 atoms, at 0 K and without the entropy of mixing; the gap is HSE06's without spin–orbit coupling, self-consistent on one k-point, plus what a dense mesh adds in the end members, and with degenerate band edges averaged", "program": "The DFT code, and icet 4.0 for the arrangement"}, "notes": ["Those differ slightly, which adds to the error of any difference between the runs, and can by itself fail a check.", "The distances are means over each shared site's 6 nearest atoms.", "The formation energy is relative to hcp Hf, ω-Ti (lower in r²SCAN+rVV10 than its usual form) and trigonal Se.", "Our list of phases has no other structure of this formula, so none was compared."], "caution": "Some of these results are doubtful; see the notes after them.", "structure": {"cell": {"a": 3.652, "c": 6.137}, "sites": [[{"Hf": 0.481, "Ti": 0.519}, "1a", 0, 0, 0], ["Se", "2d", "1/3", "2/3", 0.2504]], "relaxed_in": "r²SCAN+rVV10", "starting_structure": "one between the relaxed HfSe2 and TiSe2, both begun in the structure of HfSe2, which is a calculated one from the Materials Project"}, "values": {"band_gap_eV": 0.55, "band_gap_with_spin_orbit_eV": null, "gap_type": "indirect", "valence_top_at": "Γ", "conduction_bottom_at": "L", "least_direct_gap_eV": 1.15, "bowing_at_this_x_eV": null, "end_members_gaps_in_this_structure_eV": {"HfSe2": 1.16}, "mixing_energy_meV_per_atom": 12.9, "interaction_parameter_eV_per_shared_site": 0.155, "formation_energy_eV_per_atom": -1.407, "density_g_per_cm3": 6.29, "volume_Å3_per_atom": 23.63, "volume_above_vegards_law_percent": 0.4, "mean_nearest_neighbour_distances_Å": {"Hf–Se": 2.65, "Ti–Se": 2.57}}, "ground_state": {"method": "r²SCAN+rVV10", "program": "dft", "energy_above_hull_meV_per_atom": 13}, "notes_on_the_results": {"notes": ["The valence top is the mean of levels that lie up to 0.20 eV apart in this cell.", "The gap with spin–orbit coupling has no value, since the coupling may have inverted r²SCAN+rVV10's bands, whose gap is 0.16 eV without it. Taken as it stands, the coupling's change of −0.16 eV would give 0.39 eV.", "The bowing has no value, since TiSe2 has no gap in this structure.", "By a learned potential, TiSe2 would distort in this structure and gain 1 meV per atom. Its energy and volume leave that out, while the alloy's cell was free to distort, so the mixing energy may be too low, and the departure from Vegard's law may be the distortion's.", "The structure is the supercell's average, in HfSe2's symmetry, and the atoms lie up to 0.11 Å from its sites. A learned potential took the relaxation's first steps, and DFT finished it."], "on_the_method": {"known_error": "In our tests on 27 semiconductors to which it gave under 1 eV, HSE06 missed the measured gap by 0.2 eV on average."}}, "run_times": {"this_property": ["r²SCAN+rVV10 single point, 9 runs (3 atoms): from 4 s (196 k-points) to 8 s (576 k-points, spin-polarised, light settings) on 4 vCPUs, summing to 56 s.", "r²SCAN+rVV10 relaxation, 3 runs (3 atoms): from 11 s (288 k-points, 7 steps) to 17 s (600 k-points, 3 steps) on 4 vCPUs, summing to 42 s.", "r²SCAN+rVV10 relaxation, 2 runs: 11 s (3 atoms, 3,600 k-points, 6 steps) and 4.0 min (81 atoms, 2×2×2 k-mesh, 7 steps) on 16 vCPUs (AMD EPYC).", "r²SCAN+rVV10 single point with band energies, 6 runs (3 atoms): from 5 s (27 k-points, bands at 3 k-points) to 12 s (320 k-points, bands at 207 k-points) on 4 vCPUs, summing to 48 s.", "r²SCAN+rVV10 single point with band energies, 2 runs: 8 s (3 atoms, 847 k-points, bands at 1,356 k-points) and 38 s (81 atoms, 1 k-point, bands at 7 k-points) on 16 vCPUs (AMD EPYC).", "r²SCAN+rVV10+SOC single point with band energies, 2 runs (3 atoms): 5 s (196 k-points, bands at 10 k-points) and 8 s (27 k-points, bands at 3 k-points) on 4 vCPUs (AMD EPYC).", "r²SCAN+rVV10+SOC single point with band energies, 2 runs: 3 s (3 atoms, 196 k-points, with a search for the band edges over many further k-points) and 2.4 min (81 atoms, 1 k-point, bands at 2 k-points) on 16 vCPUs (AMD EPYC).", "The learned potential PET-MAD, first guess at the structure, which DFT may not use (3 atoms): 13 s on 4 vCPUs (AMD EPYC).", "The learned potential PET-MAD, relaxations of the shaken end members, with the choice of their supercell (81 atoms): 65 s on 4 vCPUs (Intel Xeon).", "HSE06 single point with band energies, 2 runs (3 atoms, bands at 3 k-points): 12 s (27 k-points) and 16 s (243 k-points) on 16 vCPUs (AMD EPYC).", "HSE06 single point with band energies (3 atoms, 288 k-points, bands at 3 k-points): 50 s on 16 vCPUs (AMD EPYC).", "icet and the learned potential PET-MAD, search for a special quasirandom structure, and its relaxation to start DFT from (81 atoms): 60 s on 4 vCPUs (Intel Xeon).", "HSE06 single point with unfolded bands (81 atoms, 1 k-point, bands at 3 k-points): 39 min on 32 vCPUs (AMD EPYC).", "Together these used 24 vCPU-hours.", "Of these, the runs added for a random alloy's supercell (methods run: r²SCAN+rVV10, a learned potential, HSE06, r²SCAN+rVV10+SOC) used 24 vCPU-hours.", "A calculation may also rest on runs that weren't added for it.", "Its runs, timed or not, include those on its pure end members."]}}